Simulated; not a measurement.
{"reaction": "In(iPr)3 → In(iPr)2 + iPr", "what": "Loss of iPr from triisopropylindium as a radical, in the gas", "ligands": {"iPr": "isopropyl"}, "about": "Each species is calculated as one uncharged molecule in vacuum, in its lowest form found, whatever its form in a real solid, liquid or vapour. Molecules are chosen to fill series, and some have never been made.", "series": ["Loss of iPr from M(iPr)3 as a radical, in the gas", "Loss of X from InX3 as a radical, in the gas", "Loss of iPr from In(iPr)Z2 as a radical, in the gas"], "method": {"program": "The DFT code, in Gaussian basis sets, with all electrons and scalar relativity (X2C).", "structures": "Shapes, conformers and spins were searched with the learned potential OrbMol-v2. The lowest few of each spin were then relaxed in PBE0-D3(BJ), which also gave the harmonic vibrations. That used x2c-TZVPPall on C and H, and the energies' basis on other atoms.", "energies": "Single points on those structures, each with a search for lower electronic states, in x2c-TZVPPall (quadruple zeta from K on) with added diffuse functions, and with no counterpoise correction. Open shells are unrestricted, and so is a singlet where that lowers it. Each species has the spin that is lowest in ωB97M-V, which is the main method. ωB97M(2) is a double hybrid.", "CCSD(T)": "On restricted Hartree–Fock orbitals, in x2c-TZVPPall, plus MP2's change on going to x2c-QZVPPall with added diffuse functions. Hf to Hg instead have cc-pwCVTZ-PP and cc-pwCVQZ-PP, with core potentials. The valence is correlated, with any shells just under it, and the rest is frozen. It isn't extrapolated to a complete basis.", "thermal_terms": "An ideal gas at 1 bar, of rigid rotors with PBE0-D3(BJ)'s unscaled harmonic vibrations. The entropy of modes under about 100 cm⁻¹ is damped by Grimme's formula. Only one conformer counts, so entropies and free energies of floppy molecules are rough. All the methods share these terms, and the spin–orbit shift.", "charges_and_bond_orders": "Intrinsic charges and spin populations come from the DFT code's own form of intrinsic atomic orbitals, and bond orders are Wiberg–Mayer indices in similar orbitals.", "spin_orbit_coupling": "Its shift is that of self-consistent two-component PBE0, in a triple-zeta basis with spin–orbit core potentials on heavy atoms. A light degenerate radical has its first-order lowering instead, and a free F, Cl or Br atom has its hydride's shift plus that lowering (an atom's from the DFT code's built-in PBE atom)."}, "check_against_measurements": "This reaction counts as unchecked, as the check had too few cases like it. On 36 measured main-group bond enthalpies (nearly all to H, halogens or alkyls, and none of them to Ga or In), ωB97M-V is off by a mean of 10 kJ/mol (3.1%), and passes the marks that were set beforehand.", "check_of_the_search": "Of 139 random reactions that were searched again, with 2.5 times the effort and other random starts, 0 of 263 species and 2 of 32 saddles came out over 4 kJ/mol lower. The largest fall in a barrier was 41 kJ/mol (13%). The reaction enthalpies moved by a mean of 0.1 kJ/mol (0.04%). That leaves out 1 whose repeat hadn't ended.", "products_less_reactants": {"enthalpy_at_298_K_kJ_per_mol": {"ωB97M-V": 219.3, "PBE0-D3(BJ)": 200.9, "r²SCAN-D4": 181.5, "ωB97M(2)": 223.6, "CCSD(T)": 221.6}, "agreement": "The 5 values agree on its sign. They span 42 kJ/mol, or 19% of ωB97M-V's.", "its_parts_kJ_per_mol": {"ωB97M-V electronic energy": 230.9, "spin–orbit shift": 0.0, "PBE0-D3(BJ) zero-point energy": -13.8, "heating to 298 K": 2.2}, "PBE0-D3(BJ)_entropy_at_298_K_J_per_mol_K": 182, "ωB97M-V_Gibbs_energy_at_1_bar_kJ_per_mol": {"298 K": 165, "500 K": 126, "700 K": 88}, "D3(BJ)_dispersion's_part_of_PBE0's_value_kJ_per_mol": 12.8}, "the_broken_bond_in_PBE0-D3(BJ)": {"ligand": "iPr", "distances_Å": {"In–C": 2.198}, "bond_order": 0.8, "relaxed_force_constant_N_per_m": 163, "ligand's_intrinsic_charge_e": -0.29, "ligand's_Bader_charge_e": -0.39, "electronic_energy_to_part_the_unrelaxed_fragments_kJ_per_mol": 253, "their_relaxation_afterwards_kJ_per_mol": {"the rest": -5, "the ligand": -36}}, "ceilings_on_the_rate": {"method": "A rough ceiling, as no path was searched: the equilibrium constant, times the rate at which the two products would rejoin if every collision of hard spheres 5 Å across did so, and at most kT/h. A barrier to rejoining, a change of spin or the need to line up makes the real rate lower, perhaps by powers of ten. It's the forward rate alone, in the high-pressure limit, so a small molecule at a reactor's pressure can be far slower, and a surface far faster. The rates aren't checked against measurements, and an error of 10 kJ/mol changes one 8-fold at 300 °C. The methods share their entropies, whose error can be tenfold too, and isn't in the spread.", "200 °C": {"log10_of_the_rate_per_s": {"ωB97M-V": -4.7, "PBE0-D3(BJ)": -2.7, "r²SCAN-D4": -0.5, "ωB97M(2)": -5.2, "CCSD(T)": -5.0}, "spread_across_methods_in_powers_of_ten": 4.6, "in_ωB97M-V": {"set_by": "the products' parting", "ΔH_kJ_per_mol": 218, "log10_of_the_prefactor_of_exp(−ΔH/RT)_per_s": 19.4}}, "300 °C": {"log10_of_the_rate_per_s": {"ωB97M-V": -0.5, "PBE0-D3(BJ)": 1.2, "r²SCAN-D4": 3.0, "ωB97M(2)": -0.9, "CCSD(T)": -0.7}, "spread_across_methods_in_powers_of_ten": 3.8, "in_ωB97M-V": {"set_by": "the products' parting", "ΔH_kJ_per_mol": 217, "log10_of_the_prefactor_of_exp(−ΔH/RT)_per_s": 19.3}}, "400 °C": {"log10_of_the_rate_per_s": {"ωB97M-V": 2.5, "PBE0-D3(BJ)": 3.9, "r²SCAN-D4": 5.4, "ωB97M(2)": 2.2, "CCSD(T)": 2.3}, "spread_across_methods_in_powers_of_ten": 3.3, "in_ωB97M-V": {"set_by": "the products' parting", "ΔH_kJ_per_mol": 216, "log10_of_the_prefactor_of_exp(−ΔH/RT)_per_s": 19.3}}}, "species": [{"species": "In(iPr)3", "name": "triisopropylindium", "formula": "C9H21In", "spin": "singlet", "starts_relaxed": {"by the learned potential": 32, "by DFT, until clearly higher": 2}, "in_PBE0-D3(BJ)": {"bonds_to_the_centre": [{"ligand": "iPr", "count": 3, "distances_Å": {"In–C": 2.198}, "bond_order": 0.8, "relaxed_force_constant_N_per_m": 163, "ligand's_intrinsic_charge_e": -0.29}], "angles_degrees": {"C–In–C": [119, 120, 121]}, "centre's_charge_e": {"intrinsic": 0.88, "Bader": 1.17}, "dipole_moment_D": 0.42, "highest_filled_level_eV": -6.06, "orbital_gap_eV": 4.99, "zero_point_energy_kJ_per_mol": 727.5, "entropy_at_298_K_J_per_mol_K": 549, "strongest_harmonic_infrared_bands_[cm⁻¹,km/mol]": [[1491, 40], [3000, 465], [3067, 212], [3096, 53], [3103, 122]], "atoms_Å": "In 0.000 0.000 0.000; C -1.454 -2.274 1.561; C -1.324 -0.759 1.581; C -2.689 -0.089 1.460; H -0.496 -2.778 1.712; H -1.861 -2.633 0.611; H -2.133 -2.626 2.349; H -0.878 -0.456 2.533; H -3.173 -0.320 0.506; H -3.371 -0.433 2.249; H -2.630 1.000 1.542; C -1.524 -1.187 -2.422; C -0.085 -0.935 -1.987; C 0.683 -0.157 -3.047; H -2.074 -1.800 -1.704; H -2.081 -0.253 -2.545; H -1.562 -1.703 -3.390; H 0.403 -1.908 -1.851; H 0.238 0.826 -3.224; H 1.727 0.006 -2.770; H 0.677 -0.684 -4.010; C 1.253 2.160 1.849; C 1.295 1.732 0.389; C 0.945 2.890 -0.538; H 1.559 1.359 2.526; H 1.916 3.015 2.033; H 0.247 2.468 2.150; H 2.311 1.398 0.149; H -0.077 3.246 -0.377; H 1.036 2.620 -1.592; H 1.605 3.750 -0.363"}}, {"species": "In(iPr)2", "name": "diisopropylindium", "formula": "C6H14In", "spin": "doublet", "⟨S²⟩_in_ωB97M-V": 0.757, "starts_relaxed": {"by the learned potential": 32, "by DFT, until clearly higher": 3}, "in_PBE0-D3(BJ)": {"bonds_to_the_centre": [{"ligand": "iPr", "count": 2, "distances_Å": {"In–C": 2.252}, "bond_order": 0.79, "relaxed_force_constant_N_per_m": 120, "ligand's_intrinsic_charge_e": -0.26}], "angles_degrees": {"C–In–C": [116]}, "centre's_charge_e": {"intrinsic": 0.52, "Bader": 0.7}, "centre's_intrinsic_spin_population": 0.65, "dipole_moment_D": 0.26, "highest_filled_level_eV": -4.68, "orbital_gap_eV": 2.49, "zero_point_energy_kJ_per_mol": 482.7, "entropy_at_298_K_J_per_mol_K": 444, "strongest_harmonic_infrared_bands_[cm⁻¹,km/mol]": [[972, 23], [1136, 106], [2994, 292], [3071, 106], [3100, 131]], "atoms_Å": "In 0.000 0.000 0.000; C 1.659 2.609 0.320; C 1.880 1.120 0.531; C 2.286 0.801 1.961; H 0.858 2.998 0.956; H 2.563 3.180 0.571; H 1.405 2.850 -0.715; H 2.650 0.765 -0.157; H 2.480 -0.263 2.115; H 3.204 1.338 2.238; H 1.518 1.102 2.679; C -1.805 1.453 2.086; C -1.641 0.044 1.542; C -1.329 -0.959 2.640; H -0.894 1.808 2.577; H -2.062 2.177 1.309; H -2.604 1.493 2.839; H -2.553 -0.258 1.023; H -1.248 -1.981 2.261; H -0.394 -0.723 3.156; H -2.117 -0.961 3.405"}}, {"species": "iPr", "name": "isopropyl radical", "formula": "C3H7", "smiles": "C[CH]C", "spin": "doublet", "⟨S²⟩_in_ωB97M-V": 0.754}], "run_times": ["search over shapes, conformers and spins, with the learned potential OrbMol-v2, 3 runs (10 to 31 atoms): 12 to 173 s each on 4 vCPUs (AMD EPYC, Intel Xeon).", "PBE0-D3(BJ) relaxations and vibrations, in the DFT code (31 atoms): 346 s on 16 vCPUs (AMD EPYC).", "single points in four functionals, with PBE0's charges and bond orders, in the DFT code (31 atoms): 180 s on 16 vCPUs (AMD EPYC).", "PBE0-D3(BJ) relaxations and vibrations, in the DFT code (21 atoms): 571 s on 8 vCPUs (AMD EPYC).", "single points in four functionals, with PBE0's charges and bond orders, in the DFT code (21 atoms): 207 s on 8 vCPUs (AMD EPYC).", "PBE0-D3(BJ) relaxations and vibrations, in the DFT code (10 atoms): 15 s on 4 vCPUs (AMD EPYC).", "single points in four functionals, with PBE0's charges and bond orders, in the DFT code (10 atoms): 28 s on 4 vCPUs (AMD EPYC).", "PBE0 single points without and with spin–orbit coupling, in the DFT code, 2 runs (21 to 31 atoms): 30 to 91 s each on 8 vCPUs (AMD EPYC).", "CCSD(T) in a triple-zeta basis, and MP2 in a quadruple-zeta one, in the DFT code (31 atoms): 52 s on one H100.", "CCSD(T) in a triple-zeta basis, and MP2 in a quadruple-zeta one, in the DFT code (21 atoms): 1,510 s on 32 vCPUs (AMD EPYC).", "PBE0 single points without and with spin–orbit coupling, in the DFT code (10 atoms): 13 s on 4 vCPUs (AMD EPYC).", "CCSD(T) in a triple-zeta basis, and MP2 in a quadruple-zeta one, in the DFT code (10 atoms): 24 s on 8 vCPUs (AMD EPYC).", "PBE0-D3(BJ) single points of the two unrelaxed fragments, in the DFT code (21 atoms): 11 s on 8 vCPUs (AMD EPYC)."]}